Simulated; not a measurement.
{"formula": "NiS", "space_group": "P6_3/mmc", "property": "the elastic constants, and the bulk, shear and Young's moduli", "method": {"name": "small strains, starting from the crystal as relaxed in optB86b-vdW", "program": "VASP 6.6.1", "run_in": "optB86b-vdW", "as_run": ["VASP strained the relaxed crystal, in optB86b-vdW."], "in_general": "The cell is strained slightly along each independent direction, its atoms are relaxed, and the elastic constants are read from the stresses, in the ground state's own method and magnetic order. The moduli are Hill's means for a dense polycrystal at 0 K. They say how a perfect crystal gives at first, and nothing of when it yields or breaks. Our DFT code, VASP or ABINIT gives the forces and stresses, and our own scripts fit the constants to them. Outside our DFT code they also relax the atoms, and they correct VASP's stress for its cutoff."}, "notes": ["VASP strained the relaxed crystal, in optB86b-vdW."], "caution": "Some of these results are doubtful; see the notes after them.", "structure": {"cell": {"a": 3.434, "c": 5.163}, "sites": [["Ni", "2a", 0, 0, 0], ["S", "2c", "1/3", "2/3", 0.25]], "relaxed_in": "optB86b-vdW", "starting_structure": "a measured one from the Crystallography Open Database"}, "values": {"bulk_modulus_in_GPa": 145, "shear_modulus_in_GPa": 19, "Young's_modulus_in_GPa": 55}, "notes_on_the_results": {"notes": ["Elastic constants in GPa (atoms relaxed under strains of about 2%, x along a and y in the plane of a and b): C₁₁ = 185, C₁₂ = 146, C₁₃ = 105, C₃₃ = 220, C₄₄ = 9.3.", "A polycrystal, by Hill's mean: bulk modulus 145 GPa, shear modulus 19.0 GPa, Young's modulus 54.5 GPa, Poisson's ratio 0.44. The crystal is so anisotropic that the mean is only a rough guide, since Reuss's and Voigt's bounds put the shear modulus between 14.9 and 23.1 GPa."]}, "run_times": {"this_calculation": ["The learned potential PET-OMat, finite-difference Hessian to precondition DFT's relaxation, 4 runs (4 atoms): 1 to 12 s each on 4 vCPUs (AMD EPYC), summing to 25 s.", "VASP, optB86b-vdW relaxation in a fixed cell for the elastic constants, 4 runs (4 atoms, 6,174 k-points): from 90 s (1 step) to 14 min (2 steps) on 16 vCPUs, summing to 31 min.", "Together these used 8.3 vCPU-hours."]}}